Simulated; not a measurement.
{"step": "CH3C(CH3)NCCHN* → CH3C(CH2)NCCHN* + H*", "face": "CoSi(100)", "about": "Part of a network of reactions for the thermal atomic layer deposition of CoSi on itself. The slab was cut from the crystal at rev-vdW-DF2's lattice (a = 4.419 Å), and is 7.5 Å thick, with its lowest 50% of atoms held and Co and Si outermost. In rev-vdW-DF2 it had the lowest surface energy, by only 1 to 3%, of 29 endings of 6 low-index faces that aren't polar, each in its smallest cell, at chemical potentials midway between those of the film's equilibria with its two neighbouring solids. In rev-vdW-DF2's tests of this slab with Cl, CO and an adatom, a finer k-mesh than the energies' moved an energy of adsorption by up to 0.008 eV (0.5%), a wider cell (where the site was the same) by 0.005 eV (0.3%), and more held layers by 0.01 eV (0.7%), where the percentages are of those energies' mean size. The clean slab has no moment in rev-vdW-DF2, but r²SCAN+rVV10 has a magnetic state that is 20 meV an atom lower, which isn't used.", "method": "Plane-wave PAW DFT in our DFT code. rev-vdW-DF2 made the structures and vibrations, from starts that learned potentials proposed, and r²SCAN+rVV10, optB88-vdW and RPBE are single points on those structures. optB88-vdW is close kin to rev-vdW-DF2, so their agreement shows little, and RPBE has no dispersion, so it binds large fragments too weakly. A star marks what is adsorbed. Each fragment is alone in its cell on a clean face, where a film that grows is crowded and rough. Energies are electronic, with no zero-point energy unless they say so. The slab is Co48Si48, with its lowest 48 atoms held, in a cell of 1.17 nm² by 25 Å, with a dipole correction. Its k-mesh is 2×2 shifted for structures and 3×3 for energies, which are extrapolated from a Gaussian smearing of 0.2 eV. Each energy had a search for lower electronic states. rev-vdW-DF2's also tested for a magnet, and the other methods have spin only where it found one. Wavenumbers are with the slab held still, so by the reduced mass the stretch of a bond to one of its atoms is too low, by up to about half where that atom is much the lighter. Reactants and products are each at their lowest found, and apart, from runs that aren't among those timed here. Atoms count as bonded within 1.22 times the sum of their covalent radii plus 0.1 Å, and hollows of different stacking aren't told apart.", "search": "The learned potential PET-MAD began 18 scans and 40 guesses with the bonds half made, and refined the lowest, which it also tried at 24 other places. Another learned potential climbed from 32 copies of the lowest tops. DFT tried 2 of the lowest paths, and a lower one may exist. Moves between sites and conformers are taken to be faster than the step. One calculator jumped between all these structures, which is the likely cause of any warning on its trajectory's energy.", "known_errors": ["Against 15 barriers of small molecules on Ru, Rh, Ir and NiAl, derived from measurements (three are those of functionals that match molecular beams, one of them RPBE), the mean absolute error was 0.41 eV (46% of the mean size) in rev-vdW-DF2, 0.50 (55%) in r²SCAN+rVV10, 0.35 (39%) in optB88-vdW and 0.16 (18%) in RPBE. On average rev-vdW-DF2 put the 7 from the gas 0.56 eV (77%) too low, the 5 splittings on the surface 0.29 eV (31%) too low and the 3 recombinations 0.28 eV (22%) too high. In rev-vdW-DF2, 29 differences between them of over 0.2 eV (0.87 on average) were 58% off, and 86% had the right sign. So rev-vdW-DF2 missed our pass mark (0.2 eV and 25%, with differences under 50% off and 85% right in sign). RPBE met it. Trends between faces are barely tested. No measured case had a halogen, a precursor or a large ligand, or was on Mo or a silicide.", "A random 162 steps were searched again on PET-MAD alone, about three times as hard and from another seed. In rev-vdW-DF2 its top was over 0.1 eV lower (about 14% of a typical barrier) in 24, and that much higher in 11. Only 10 of the lower ones were converged saddles that lead to the products, and those were at most 0.5 eV lower.", "As a test of the program alone, VASP made r²SCAN+rVV10 single points on the same structures for 1099 steps of smaller fragments without spin. Its barriers differed from our DFT code's by a mean 0.004 eV (0.6% of their mean size), and by at most 0.03."], "outcome": "The top is a saddle that was converged on DFT's forces, with a negative curvature along its mode. DFT relaxations from its two sides gave the structures before and after it. Those could stop at 0.05 eV/Å, so either may be a shelf and no true minimum.", "top_above_the_reactants_eV": {"rev-vdW-DF2": 0.58, "r²SCAN+rVV10": 0.58, "optB88-vdW": 0.64, "RPBE": 0.78, "range": "0.20 eV, 31% of their mean size (0.06 eV without RPBE)"}, "reaction_energy_eV": {"rev-vdW-DF2": 0.11, "r²SCAN+rVV10": 0.13, "optB88-vdW": 0.13, "RPBE": 0.29, "range": "0.18 eV, 109% of their mean size (0.02 eV without RPBE)", "signs": "agree"}, "rates": {"about": "By transition-state theory, at kT/h over the highest in free energy of the top and the two sides, with no tunnelling, diffusion or count of equivalent paths. Where two fragments meet, a constant is per site, and is to be multiplied by both coverages. The adsorbate's atoms vibrate harmonically on a rigid slab, with imaginary modes and those under 50 cm⁻¹ raised to that, which understates the entropy of what is loosely bound.", "°C": [200, 300, 400], "forward": {"rev-vdW-DF2_zero_point_change_to_the_top_eV": -0.11, "rev-vdW-DF2_prefactor_over_the_top_at_300_°C_per_s": "3.0e+12", "log10_rate_constant_per_s": {"rev-vdW-DF2": [7.4, 8.3, 8.9], "r²SCAN+rVV10": [7.3, 8.3, 8.9], "optB88-vdW": [6.8, 7.8, 8.5], "RPBE": [5.2, 6.5, 7.5], "range": [2.2, 1.8, 1.4], "range_without_RPBE": [0.6, 0.5, 0.4]}}, "backward": {"rev-vdW-DF2_zero_point_change_to_the_top_eV": 0.0, "rev-vdW-DF2_prefactor_over_the_top_at_300_°C_per_s": "8.7e+12", "log10_rate_constant_per_s": {"rev-vdW-DF2": [7.9, 8.8, 9.4], "r²SCAN+rVV10": [8.1, 9.0, 9.6], "optB88-vdW": [7.4, 8.4, 9.1], "RPBE": [7.7, 8.7, 9.3], "range": [0.7, 0.6, 0.5], "range_without_RPBE": [0.7, 0.6, 0.5]}}}, "in_rev-vdW-DF2": {"apart": {"CH3C(CH3)NCCHN*": "C to 1 Co (×2); N to 1 Co and 1 Si (×2); C to 2 Co and 1 Si", "CH3C(CH2)NCCHN*": "C to 1 Co (×4); N to 1 Si; N to 1 Co and 1 Si", "H*": "H to 1 Co and 1 Si"}, "along_the_path": {"before": {"eV_against_the_top_on_the_structures_mesh": -0.34, "parting_C6–H8_Å": 1.16, "bonded": "C to 1 Co (×4); H to 1 Co; N to 1 Si; N to 1 Co and 1 Si"}, "top": {"eV_against_the_top_on_the_structures_mesh": 0.0, "parting_C6–H8_Å": 1.72, "bonded": "C to 1 Co (×4); H to 1 Co; N to 1 Si; N to 1 Co and 1 Si"}, "after": {"eV_against_the_top_on_the_structures_mesh": -0.26, "parting_C6–H8_Å": 2.45, "bonded": "C to 1 Co (×4); H to 2 Co; N to 1 Si; N to 1 Co and 1 Si"}}, "at_the_top": {"bonds_to_the_slab_Å": {"C5–Co(s)": [2.2], "C6–Co(s)": [2.13], "H8–Co(s)": [1.5], "N10–Si(s)": [1.85], "C11–Co(s)": [1.96], "C12–Co(s)": [2.12], "N14–Si(s)": [1.77], "N14–Co(s)": [2.04]}, "own_bonds_Å": {"C1–C5": 1.51, "C5–C6": 1.42, "C5–N10": 1.42, "N10–C11": 1.38, "C11–C12": 1.44, "C12–N14": 1.35}, "bader_charge_e": -2.01, "bader_charges_e": {"C1": 0.03, "C5": 0.27, "C6": -0.1, "N10": -1.39, "C11": 0.14, "C12": 0.38, "N14": -1.44}, "work_function_eV": {"clean": 4.79, "with_it": 4.28}, "d_band_centre_of_the_bonded_atoms_when_clean_eV": -1.15, "largest_move_of_a_slab_atom_Å": 0.27, "wavenumbers_cm-1": "596i 125 169 215 223 283 288 320 365 371 405 421 449 473 504 523 604 757 787 826 847 947 989 1005 1034 1086 1212 1241 1269 1328 1336 1361 1423 1444 1466 1921 2921 2991 3022 3025 3044 3102", "structure_Å": "C1 0.00 0.00 2.77; H2 -0.11 1.07 2.98; H3 -0.90 -0.34 2.23; H4 0.04 -0.53 3.74; C5 1.28 -0.23 2.01; C6 2.32 0.73 2.14; H7 3.36 0.42 2.08; H8 2.18 1.99 0.99; H9 2.13 1.55 2.84; N10 1.63 -1.52 1.53; C11 0.70 -2.44 1.09; C12 -0.46 -2.85 1.84; H13 -0.68 -2.44 2.83; N14 -1.23 -3.85 1.37; Co(s) 1.61 0.89 0.14; Si(s) 2.75 -1.47 0.06; Co(s) 1.07 -3.05 -0.74; Co(s) -1.45 -2.31 0.05; Si(s) -0.49 -4.70 0.00"}}, "run_times": ["a search for a fragment's poses with the learned potential PET-MAD (110 atoms): 726 s on 16 vCPUs (AMD EPYC).", "a search for a step's saddles with the learned potential PET-MAD (110 atoms): 611 s on 16 vCPUs (AMD EPYC).", "rev-vdW-DF2 search for a saddle and its ends in our DFT code, with the learned potential PET-MAD choosing the steps (110 atoms): 573 s on 16 vCPUs (AMD EPYC).", "rev-vdW-DF2 relaxation of a slab in our DFT code (96 atoms): 26 s on 16 vCPUs (AMD EPYC).", "rev-vdW-DF2 single point on a slab in our DFT code, with a search for lower electronic states, 3 runs (96 to 110 atoms): 18 to 426 s each on 16 vCPUs (AMD EPYC).", "r²SCAN+rVV10 single point on a slab in our DFT code, with a search for lower electronic states, 2 runs (96 to 110 atoms): 173 to 357 s each on 16 vCPUs (AMD EPYC, Intel Xeon).", "optB88-vdW single point on a slab in our DFT code, with a search for lower electronic states, 2 runs (96 to 110 atoms): 42 to 72 s each on 16 vCPUs (AMD EPYC).", "RPBE single point on a slab in our DFT code, with a search for lower electronic states, 2 runs (96 to 110 atoms): 36 to 65 s each on 16 vCPUs (AMD EPYC).", "searches for saddles and their ends with a learned potential, and not DFT (110 atoms): 26 s on one shared H100.", "rev-vdW-DF2 force constants of an adsorbate by finite differences in our DFT code, 3 runs (110 atoms): 459 to 508 s each on 16 vCPUs (AMD EPYC)."]}